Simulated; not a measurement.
{"formula": "Y5Sc4Mg", "space_group": "P2/m", "property": "orbital make-up of the electronic states", "method": {"name": "r²SCAN, with Löwdin's projections of the states", "program": "our DFT code", "known_error": "In our tests on 61 crystals, our DFT code and VASP agreed within 0.05 eV on a centre and 1 point on a share nine times in ten, but another choice of orbitals often changes a share by 10 to 60% of itself, and typically moves a centre by 0.1 eV, or by 0.3 for an early metal's d and 0.7 for a metal's p."}, "notes": ["Our DFT code projects the states on free atoms' orbitals, made orthogonal by Löwdin's method, and our own script averages over energy, so counts and shares are approximate.", "A shell's centre is the mean energy of the middle 80% of its filled states, over all its element's atoms, and its marks are the means around their 10% and 90% points. Its count includes its share of the bonds, so a formally empty shell has one too.", "Energies are from the Fermi level, and states are counted down to −17 eV. A shell may have gaps between its marks, so its centre is a mean and needn't be a level. Weight in a distant band can pull a mark far out, and the centre too.", "Densities of states are of both spins, and are converged to about 5%, except beside narrow peaks and in dips. Those at the Fermi level are averaged over about 0.1 eV, so beside a steep edge they take in its tail.", "The rest of the states lies in shells that aren't named, such as most elements' outer s, or in no orbital, as between the atoms. Most metals' empty p shells aren't projected on, so their neighbours' counts and shares take in part of that weight.", "The d shells of Y and Sc are wide enough to take in part of the neighbours' states, so their weight in the filled states and at the Fermi level can be too high.", "The remaining notes are on the crystal's structure and ground state.", "r²SCAN can give a metal moments that are too large, or that the real one lacks, and can choose the wrong order."], "caution": "The crystal's structure or ground state is in some doubt; see the notes after the results.", "values": {"filled_shells": {"Y 4d": {"electrons_per_atom": 2.3, "centre_eV": -1.04, "lower_mark_eV": -2.3, "upper_mark_eV": -0.3}, "Sc 3d": {"electrons_per_atom": 1.7, "centre_eV": -0.85, "lower_mark_eV": -1.9, "upper_mark_eV": -0.2}}, "states_at_the_fermi_level_per_eV_per_atom": 0.88, "mean_states_per_eV_per_atom_in_ranges_from_the_fermi_level": {"−1.5 to 0 eV": 1.14, "−0.3 to 0 eV": 0.97, "0 to 0.3 eV": 1.03, "0 to 1.5 eV": 1.48}, "shares_at_the_fermi_level_percent": {"Y 4d": 47, "Sc 3d": 39, "the rest": 14}, "states_at_the_fermi_level_per_eV_per_atom_of_its_element": {"Y 4d": 0.83, "Sc 3d": 0.85}}, "structure": {"cell": {"a": 8.09, "b": 3.559, "c": 20.159, "beta": 92.49}, "sites": [["Y", "2m", 0.2089, 0, 0.7182], ["Y", "2m", 0.2252, 0, 0.3128], ["Y", "2m", 0.2628, 0, 0.8964], ["Y", "2m", 0.278, 0, 0.0893], ["Y", "2m", 0.2845, 0, 0.4851], ["Sc", "2n", 0.0404, 0.5, 0.5858], ["Sc", "2n", 0.0507, 0.5, 0.186], ["Sc", "2n", 0.4504, 0.5, 0.6174], ["Sc", "2n", 0.4708, 0.5, 0.2102], ["Mg", "1b", 0, 0.5, 0], ["Mg", "1e", 0.5, 0.5, 0]], "relaxed_in": "r²SCAN", "starting_structure": "a calculated one from the Alexandria database"}, "ground_state": {"method": "r²SCAN", "program": "our DFT code", "energy_above_hull_meV_per_atom": 50, "magnetic_order": "ferromagnetic", "kind_of_order_is_decided_in_this_method": false}, "notes_on_the_results": {"notes": ["Within 1.5 eV of the Fermi level the density of states, per eV and atom and averaged over about 0.1 eV, is highest (1.82) at +1.20 eV. Within 1.5 eV of the Fermi level it is lowest (0.76) at the lower end of that range.", "The remaining notes are on the crystal's structure and ground state.", "The crystal's relaxation began in space group P4/mmm with 10 atoms in the primitive cell, and didn't keep that symmetry.", "The magnetic order is undecided, since the lowest states are too close to rank with confidence."]}, "run_times": {"this_property": ["Our DFT code, r²SCAN single point with density of states (40 atoms, 90 k-points, 360-point k-mesh for the density of states, spin-polarised): 25 min on 16 vCPUs (AMD EPYC)."]}}